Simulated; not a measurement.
{"formula": "RbLiInF5", "space_group": "C2/c", "property": "spin–orbit splittings at the band edges", "method": {"name": "r²SCAN with spin–orbit coupling", "program": "dft", "known_error": "In our tests on 11 semiconductors with no atom heavier than tellurium, r²SCAN's split-off energies were typically 5% under the measured ones (in Carrier and Wei, arXiv:cond-mat/0403409), while its gaps are usually too narrow, and its spin splittings have had only one test against measurement (Sakano et al., arXiv:1205.3005)."}, "notes": ["The bands, and so the gap, were made self-consistent with spin–orbit coupling, with no atom moved.", "The crystal has an inversion, which with time reversal keeps every level twofold, so no band's spins are split.", "Coordinates of k are in the reciprocal axes of the conventional cell.", "The remaining notes are on the crystal's structure and ground state.", "The gap of a halide in r²SCAN is typically 25 to 35% too narrow, by our tests."], "values": {"r²SCAN_gap_without_the_coupling_eV": 6.01, "r²SCAN_gap_with_the_coupling_eV": 6.01, "valence_top_at": "near k = (0.28, 0.02, −0.46)", "conduction_bottom_at": "Γ", "valence_spin_splitting_meV": 0, "valence_spin_splitting_coefficient_α_eV_Å": 0, "conduction_spin_splitting_meV": 0, "conduction_spin_splitting_coefficient_α_eV_Å": 0}, "structure": {"cell": {"a": 7.319, "b": 9.857, "c": 7.969, "beta": 114.03}, "sites": [["Rb", "4e", 0, 0.3382, 0.25], ["Li", "4e", 0, 0.6917, 0.25], ["In", "4a", 0, 0, 0], ["F", "4e", 0, 0.0635, 0.25], ["F", "8f", 0.0875, 0.1938, 0.6044], ["F", "8f", 0.2074, 0.4296, 0.9031]], "relaxed_in": "r²SCAN", "starting_structure": "a calculated one from the Alexandria database"}, "ground_state": {"method": "r²SCAN", "program": "dft", "energy_above_hull_meV_per_atom": 25, "magnetic_order": "none"}, "notes_on_the_results": {"notes": ["Without the coupling, neither edge is a threefold level that lies clear of the other bands, so no split-off energy is given."]}, "run_times": {"this_property": ["r²SCAN+SOC single point with band energies (16 atoms, 45 k-points, with a search for the band edges over many further k-points): 22 s on 16 vCPUs (Intel Xeon)."]}}